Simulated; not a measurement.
{"formula": "K3IBr2", "space_group": "P-3m1", "property": "refractive index and optical absorption", "method": {"name": "r²SCAN with spin–orbit coupling, by independent particles, with the shift that would give HSE06's gap without the coupling, and without excitons, local fields or phonons", "program": "dft", "known_error": "In our tests it missed 15 measured gaps of compounds of Tl, Pb or Bi by 0.4 eV on average, mostly too low, and eight refractive indices were 4% too high."}, "notes": ["Each transition is smeared by 0.1 eV, which limits how well an onset is placed.", "The onsets rest on HSE06's gap, which is too narrow in such halides, and leave out excitons, which lower a real edge and so take back part of that error. In our tests on five, that gap lay from 1.5 eV under the measured edge of absorption to 0.3 above it.", "The remaining notes are on the crystal's structure and ground state.", "The gap of a halide in r²SCAN+rVV10 is typically 25 to 35% too narrow, by our tests.", "With spin–orbit coupling a gap in r²SCAN+rVV10 is usually too narrow, so it needn't be nearer the real one than the gap without."], "structure": {"cell": {"a": 4.732, "c": 11.6}, "sites": [["K", "1a", 0, 0, 0], ["K", "2d", "1/3", "2/3", 0.3168], ["I", "1b", 0, 0, 0.5], ["Br", "2d", "1/3", "2/3", 0.8417]], "relaxed_in": "r²SCAN+rVV10", "starting_structure": "a calculated one from the Open Quantum Materials Database"}, "values": {"refractive_index_at_long_wavelengths": 1.66, "electronic_permittivity": 2.75, "refractive_index_at_589_nm": 1.69, "birefringence_at_long_wavelengths": 0.002, "birefringence_at_589_nm": 0.003, "abbe_number": 32, "onset_of_direct_absorption_at_1_per_μm_eV": 4.88, "onset_above_band_gap_eV": 0.34, "onset_of_direct_absorption_at_10_per_μm_eV": 6.03, "direct_absorption_at_589_nm_per_μm": 0, "efficiency_of_an_ideal_solar_cell_0.5_μm_thick_by_direct_absorption_percent": 0.0}, "ground_state": {"method": "r²SCAN+rVV10", "program": "dft", "energy_above_hull_meV_per_atom": 5, "magnetic_order": "none"}, "notes_on_the_results": {"notes": ["Every transition is moved up by 0.42 eV, which without the coupling would make the least direct gap 4.85 eV, as in HSE06. The coupling narrows r²SCAN's least direct gap by 0.31 eV, to 4.12 eV, which the shift makes 4.54 eV. It narrows r²SCAN's band gap by 0.31 eV, and the same change turns the 4.85 eV in HSE06 into 4.54 eV.", "Direct absorption that is under 1 per μm, but can still matter in a thick piece, begins at the least direct gap of 4.54 eV.", "Some polarisation reaches 1 per μm at 4.80 eV, and at 4.92 eV all of them do, a spread of 0.12 eV. By axis, it is first reached at 4.80 eV across c and 4.92 eV along c.", "Up to 12 eV, the mean ε₂, smoothed by 0.1 eV, has peaks of 4.0 at 7.7 eV and 3.8 at 9.1 eV.", "Without the coupling, by the same functional and shift, absorption would reach 1 per μm at 5.01 eV, which is 0.16 eV above its band gap of 4.85 eV; the spread between polarisations would be 0.37 eV; the index at 589 nm would be 1.69; the Abbe number would be 32.6; a film's efficiency would be 0.0%."]}, "run_times": {"this_property": ["r²SCAN single point, 2 runs (6 atoms): 7 s (50 k-points) and 17 s (243 k-points) on 4 vCPUs (Intel Xeon).", "r²SCAN single point with band energies, 2 runs (6 atoms, 50 k-points): 10 s (bands at 3 k-points) and 12 s (bands at 51 k-points) on 4 vCPUs (Intel Xeon).", "HSE06 single point with band energies (6 atoms, 36 k-points, bands at 2 k-points): 8 s on 16 vCPUs (AMD EPYC).", "r²SCAN+SOC single point with band energies (6 atoms, 50 k-points, with a search for the band edges over many further k-points): 5 s on 16 vCPUs (AMD EPYC).", "r²SCAN+SOC single point with independent-particle optics (6 atoms, 144 k-points, 9,216-point k-mesh for the optics, 136 bands): 4.2 min on 16 vCPUs (AMD EPYC).", "r²SCAN single point with independent-particle optics (6 atoms, 144 k-points, 9,216-point k-mesh for the optics, 68 bands): 27 s on 16 vCPUs (AMD EPYC).", "r²SCAN single point with independent-particle optics (6 atoms, 72 k-points, 68 bands, k·p interpolation between the k-points): 47 s on 4 vCPUs (Intel Xeon).", "Together these used 84 vCPU-minutes."]}}